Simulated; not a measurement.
{"formula": "PaHTeSe", "space_group": "R3m", "property": "effective masses", "method": {"name": "r²SCAN+rVV10 without spin–orbit coupling or phonons, as the bare bands' conductivity masses, averaged over each edge's carriers at 300 K", "program": "The DFT code and BoltzTraP2 26.3.1"}, "notes": ["A carrier's mass is the harmonic mean over directions.", "The distance to the next band is the least at one k-point, among the states within 0.1 eV of the edge.", "Values are capped at 50 mₑ. A heavier mass is only rough, and the interpolation's noise can make it far too light.", "In reality an actinide's 5f bands are much changed by spin–orbit coupling and by correlation, which are left out, so the figures for any edge that is made of them are only a rough guide.", "Coordinates of k are in the reciprocal axes of the conventional cell.", "The remaining notes are on the crystal's structure and ground state.", "Few compounds of Pa have been made, so a missing competing phase is likelier than usual.", "Without spin–orbit coupling, a narrow gap in r²SCAN+rVV10 of a compound of Sb, Te, Hg or Tl can be too wide as well as too narrow.", "With spin–orbit coupling a gap in r²SCAN+rVV10 is usually too narrow, so it needn't be nearer the real one than the gap without."], "caution": "Some of these results are doubtful; see the notes after them.", "values": {"electron_mass_mₑ": 6.0, "electron_masses_by_direction_mₑ": {"in the ab plane": 4.0, "along c": "over 50"}, "electron_density_of_states_mass_mₑ": 12, "effective_density_of_conduction_states_at_300_K_per_cm3": 9.9e+20, "conduction_bottom_at": "near k = (0.33, 0.35, 0.5)", "distance_to_the_next_conduction_band_eV": 0.18, "hole_mass_mₑ": 1.2, "hole_masses_by_direction_mₑ": {"in the ab plane": 1.7, "along c": 0.76}, "hole_density_of_states_mass_mₑ": 3.7, "effective_density_of_valence_states_at_300_K_per_cm3": 1.8e+20, "valence_top_at": "near k = (0.08, 0.08, 0)", "distance_to_the_next_valence_band_eV": 0.26}, "structure": {"cell": {"a": 3.942, "c": 20.938}, "sites": [["Pa", "3a", 0, 0, 0], ["H", "3a", 0, 0, 0.3371], ["Te", "3a", 0, 0, 0.7646], ["Se", "3a", 0, 0, 0.5846]], "relaxed_in": "r²SCAN+rVV10", "starting_structure": "a calculated one from the Alexandria database"}, "ground_state": {"method": "r²SCAN+rVV10", "program": "dft", "energy_above_hull_meV_per_atom": 0, "magnetic_order": "none"}, "notes_on_the_results": {"notes": ["The conduction band comes within 0.02 eV of its bottom at a point near k = (0.34, 0.34, 0) too.", "Electrons, whose edge lies at a point near k = (0.33, 0.35, 0.5): 4.04 mₑ in the ab plane and 290 along c, with a harmonic mean of 6.02. Their band comes within 0.02 eV of that edge at a point near k = (0.34, 0.34, 0). Their density-of-states mass, with all bands and valleys, is 11.6 mₑ. At the edge's own wavevector, the next band lies 0.30 eV higher. Among the states within 0.1 eV of the edge, that vertical distance falls to about 0.18 eV."], "on_the_method": {"known_error": "We have no test on bands as narrow as its electrons', whose masses depend strongly on the functional, and whose real carriers often hop as small polarons."}}, "run_times": {"this_property": ["r²SCAN+rVV10 single point with band energies, 6 runs (4 atoms, 108 k-points): from 6 s (bands at 2 k-points) to 16 s (bands at 320 k-points) on 4 vCPUs (AMD EPYC), summing to 71 s.", "BoltzTraP2, band interpolation and Boltzmann transport (4 atoms, 7 bands, 564 irreducible k-points): 9 s on 4 vCPUs (Intel Xeon).", "Together these used 5.3 vCPU-minutes."]}}